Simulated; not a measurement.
{"formula": "BaTi(PO4)2", "space_group": "C2/m", "property": "Bader charges", "method": {"name": "r²SCAN, with Bader's analysis of the density", "program": "our DFT code", "known_error": "In our tests on over 100 crystals, our DFT code's and VASP's mean charges of an element differed by 0.01 e in the median, and by about 0.3 e at most, in perchlorates, where our DFT code's match a calculation with all the electrons."}, "notes": ["Sites are numbered by element in the order of the structure's list, and are given only where an element's atoms differ by 0.05 e or more.", "A Bader charge is not an oxidation state: in a salt it's usually smaller, and in an alloy it also counts how the atoms share the space.", "Our own script averages the atoms' charges, and gives any maximum of the density on a bond between two like atoms of a non-metal or metalloid to those atoms.", "The remaining notes are on the crystal's structure and ground state.", "In a wide-gap oxide of Ti, V, Nb, Ta, Mo or W, the gap in r²SCAN is typically 0 to 15% below the measured edge of absorption, by our tests."], "values": {"mean_charges_e": {"Ba": 1.72, "Ti": 2.46, "P": 3.89, "O": -1.5}, "charges_of_unlike_sites_e": {"O1": -1.44, "O2": -1.57, "O3": -1.49}, "mean_basin_volumes_Å3": {"Ba": 25.1, "Ti": 6.7, "P": 2.8, "O": 15.8}}, "structure": {"cell": {"a": 8.294, "b": 5.205, "c": 7.739, "beta": 94.32}, "sites": [["Ba", "2a", 0, 0, 0], ["Ti", "2c", 0, 0, 0.5], ["P", "4i", 0.3655, 0, 0.7081], ["O", "4i", 0.2233, 0, 0.5696], ["O", "4i", 0.3158, 0, 0.8922], ["O", "8j", 0.03, 0.2591, 0.3204]], "relaxed_in": "r²SCAN", "starting_structure": "a calculated one from the Materials Project"}, "ground_state": {"method": "r²SCAN", "program": "our DFT code", "energy_above_hull_meV_per_atom": 0, "magnetic_order": "none"}, "run_times": {"this_property": ["Our DFT code, r²SCAN single point with Bader charges (12 atoms, 240 k-points): 23 s on 4 vCPUs (AMD EPYC)."]}}